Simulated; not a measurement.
{"formula": "MgScGaCl6", "space_group": "P-31c", "property": "relaxed structure and formation energy", "method": {"name": "r²SCAN+rVV10", "program": "dft"}, "notes": ["A learned potential took the relaxation's first steps, and DFT finished it. No distortion of lower symmetry was looked for, except any that an order of spins or orbitals brings, so the crystal may be unstable against one.", "The hull is built from a list of measured and predicted phases of these elements, in the same method. Most of those were relaxed by a learned potential and then loosely by DFT, which in a few left the potential's cell as it was.", "In our tests the cohesive energies of 22 transition metals missed by 0.4 eV per atom on average, and a compound carries its elements' errors in proportion.", "Through its 6 Cl, Mg shares edges with 3 Sc, and corners with 6 Ga. Through its 6 Cl, Sc shares edges with 3 Mg, and corners with 6 Ga. Through its 6 Cl, Ga shares corners with 6 Mg and 6 Sc.", "Our list of phases has no other structure of this formula, so none was compared.", "The gap of a halide in r²SCAN+rVV10 is typically 25 to 35% too narrow, by our tests."], "values": {"formation_energy_eV_per_atom": -2.02, "energy_above_hull_meV_per_atom": 49, "cohesive_energy_eV_per_atom": 3.9, "band_gap_eV": 2.89, "gap_is_direct": false, "least_direct_gap_eV": 3.03, "density_g_per_cm3": 2.54, "volume_Å3_per_atom": 25.55, "magnetic_order": "none", "dimensions_of_bonding": 3, "is_polar": false, "nearest_neighbours_Å": {"Sc–Cl": 2.49, "Mg–Cl": 2.5, "Ga–Cl": 2.96}, "neighbours": {"Mg": "6 Cl at 2.50 Å [MgCl₆ octahedron, angles 83 to 96°]", "Sc": "6 Cl at 2.49 Å [ScCl₆ octahedron, angles 83 to 96°]", "Ga": "6 Cl at 2.96 Å [GaCl₆ octahedron]", "Cl": "1 Sc at 2.49 Å, 1 Mg at 2.50 Å and 1 Ga at 2.96 Å"}, "shortest_distances_of_other_pairs_Å": {"Mg–Sc": 3.73}, "lowest_mixture_of_other_formulas": [{"formula": "ScCl3", "space_group": "R-3", "share_of_atoms": 0.444, "formation_energy_eV_per_atom": -2.51, "structure_is_from": "the Materials Project"}, {"formula": "MgCl2", "space_group": "R-3m", "share_of_atoms": 0.333, "formation_energy_eV_per_atom": -2.229, "structure_is_from": "the Materials Project"}, {"formula": "GaCl2", "space_group": "C2/m", "share_of_atoms": 0.167, "formation_energy_eV_per_atom": -1.258, "structure_is_by_analogy": true}, {"formula": "Ga", "share_of_atoms": 0.056}], "energy_above_that_mixture_meV_per_atom": 49}, "structure": {"cell": {"a": 6.466, "c": 12.703}, "sites": [["Mg", "2c", "1/3", "2/3", 0.25], ["Sc", "2d", "2/3", "1/3", 0.25], ["Ga", "2b", 0, 0, 0], ["Cl", "12i", 0.0007, 0.3699, 0.6379]], "relaxed_in": "r²SCAN+rVV10", "before_relaxation": {"source": "a calculated one from the Alexandria database", "space_group": "P-31c", "cell": {"a": 6.543, "c": 13.25}, "sites": [["Mg", "2c", "1/3", "2/3", 0.25], ["Sc", "2d", "2/3", "1/3", 0.25], ["Ga", "2b", 0, 0, 0], ["Cl", "12i", 0.0018, 0.3701, 0.6422]]}}, "notes_on_the_results": {"notes": ["The formation energy is relative to hcp Mg, hcp Sc (ferromagnetic in r²SCAN+rVV10, unlike the real metal; the moments lower that metal by about 40 meV per Sc atom), α-Ga and Cl₂ molecules.", "The GaCl₂ in the mixture lies 30 meV per atom below a measured form, which is in space group Pnna (COD 2107309).", "No moments survive from a start with parallel spins.", "The band gap is indirect, from Γ to M. The least direct gap lies at Γ."], "on_the_method": {"known_error": "On compounds with a large volume per atom in our tests, it missed measured formation enthalpies by 0.06 eV per atom and volumes by 1.7% on average. Its competing phases and elements may have used any of our builds. Put on one zero, their energies agreed within 0.13 meV per atom in nine of ten, but about one magnetic run in fifty ended in another state."}}, "run_times": {"relaxation_and_ground_state": ["The learned potential PET-MAD, first guess at the structure, which DFT may not use (18 atoms): 15 s on 4 vCPUs (AMD EPYC).", "r²SCAN+rVV10 single point (18 atoms, 32 k-points, spin-polarised): 39 s on 4 vCPUs (Intel Xeon).", "r²SCAN+rVV10 relaxation, 2 runs (18 atoms): 8 s (108 k-points, 2 steps) and 17 s (32 k-points, 7 steps) on 16 vCPUs (Intel Xeon).", "r²SCAN+rVV10 single point with band energies, 2 runs (18 atoms, 32 k-points): 8 s (bands at 16 k-points) and 12 s (bands at 30 k-points) on 16 vCPUs (Intel Xeon).", "Together these used 16 vCPU-minutes."]}}